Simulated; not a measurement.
{"reaction": "Cu(dmp) → Cu + dmp", "what": "Loss of dmp from (3-dimethylaminopropyl)copper as a radical, in the gas", "ligands": {"dmp": "3-dimethylaminopropyl"}, "about": "Each species is calculated as one uncharged molecule in vacuum, in its lowest form found, whatever its form in a real solid, liquid or vapour. Molecules are chosen to fill series, and some have never been made.", "series": ["Loss of dmp from M(dmp) as a radical, in the gas", "Loss of X from CuX as a radical, in the gas"], "method": {"program": "The DFT code, in Gaussian basis sets, with all electrons and scalar relativity (X2C).", "structures": "Shapes, conformers and spins were searched with the learned potential OrbMol-v2. The lowest few of each spin were then relaxed in PBE0-D3(BJ), which also gave the harmonic vibrations. That used x2c-TZVPPall on C and H, and the energies' basis on other atoms.", "energies": "Single points on those structures, each with a search for lower electronic states, in x2c-TZVPPall (quadruple zeta from K on) with added diffuse functions, and with no counterpoise correction. Open shells are unrestricted, and so is a singlet where that lowers it. Each species has the spin that is lowest in ωB97M-V, which is the main method. ωB97M(2) is a double hybrid. Its second-order term can fail badly for a partly filled d shell, above all in the first row.", "CCSD(T)": "On restricted Hartree–Fock orbitals, in x2c-TZVPPall, plus MP2's change on going to x2c-QZVPPall with added diffuse functions. Hf to Hg instead have cc-pwCVTZ-PP and cc-pwCVQZ-PP, with core potentials. The valence is correlated, with any shells just under it, and the rest is frozen. It isn't extrapolated to a complete basis. Where CCSD(T)'s reference wasn't Hartree–Fock's lowest determinant, both runs of MP2 kept that reference, by maximum overlap. ", "thermal_terms": "An ideal gas at 1 bar, of rigid rotors with PBE0-D3(BJ)'s unscaled harmonic vibrations. The entropy of modes under about 100 cm⁻¹ is damped by Grimme's formula. Only one conformer counts, so entropies and free energies of floppy molecules are rough. All the methods share these terms, and the spin–orbit shift.", "charges_and_bond_orders": "Intrinsic charges and spin populations come from the DFT code's own form of intrinsic atomic orbitals, and bond orders are Wiberg–Mayer indices in similar orbitals.", "spin_orbit_coupling": "Only degenerate radicals' first-order lowering is counted, from their PBE0 orbitals, or for a free atom from the DFT code's built-in PBE atom."}, "check_against_measurements": "This reaction counts as unchecked, as the check had too few cases like it. On 30 measured transition metals' bond enthalpies (nearly all to F, Cl or methyl, and none of them to Zr or Hf), ωB97M-V is off by a mean of 18 kJ/mol (4.8%), and passes the marks that were set beforehand.", "check_of_the_search": "Of 139 random reactions that were searched again, with 2.5 times the effort and other random starts, 0 of 263 species and 2 of 32 saddles came out over 4 kJ/mol lower. The largest fall in a barrier was 41 kJ/mol (13%). The reaction enthalpies moved by a mean of 0.1 kJ/mol (0.04%). That leaves out 1 whose repeat hadn't ended.", "doubts": ["Some of these results are doubtful; see the notes after them."], "products_less_reactants": {"enthalpy_at_298_K_kJ_per_mol": {"ωB97M-V": 247.4, "PBE0-D3(BJ)": 228.7, "r²SCAN-D4": 248.9, "ωB97M(2)": 266.5, "CCSD(T)": 277.3}, "agreement": "The 5 values agree on its sign. They span 49 kJ/mol, or 20% of ωB97M-V's.", "its_parts_kJ_per_mol": {"ωB97M-V electronic energy": 254.0, "spin–orbit shift": 0.0, "PBE0-D3(BJ) zero-point energy": -10.9, "heating to 298 K": 4.3}, "PBE0-D3(BJ)_entropy_at_298_K_J_per_mol_K": 147, "ωB97M-V_Gibbs_energy_at_1_bar_kJ_per_mol": {"298 K": 204, "500 K": 174, "700 K": 144}, "D3(BJ)_dispersion's_part_of_PBE0's_value_kJ_per_mol": 11.7}, "the_broken_bond_in_PBE0-D3(BJ)": {"ligand": "dmp", "binds": "by 2 of its 2 possible donor atoms", "distances_Å": {"Cu–C": 1.921, "Cu–N": 2.207}, "sum_of_those_bonds'_orders": 0.9, "ligand's_intrinsic_charge_e": -0.41, "ligand's_Bader_charge_e": -0.3, "electronic_energy_to_part_the_unrelaxed_fragments_kJ_per_mol": 274, "their_relaxation_afterwards_kJ_per_mol": {"the rest": 0, "the ligand": -39}}, "ceilings_on_the_rate": {"method": "A rough ceiling, as no path was searched: the equilibrium constant, times the rate at which the two products would rejoin if every collision of hard spheres 5 Å across did so, and at most kT/h. A barrier to rejoining, a change of spin or the need to line up makes the real rate lower, perhaps by powers of ten. It's the forward rate alone, in the high-pressure limit, so a small molecule at a reactor's pressure can be far slower, and a surface far faster. The rates aren't checked against measurements, and an error of 10 kJ/mol changes one 8-fold at 300 °C. The methods share their entropies, whose error can be tenfold too, and isn't in the spread.", "200 °C": {"log10_of_the_rate_per_s": {"ωB97M-V": -9.8, "PBE0-D3(BJ)": -7.7, "r²SCAN-D4": -10.0, "ωB97M(2)": -11.9, "CCSD(T)": -13.1}, "spread_across_methods_in_powers_of_ten": 5.4, "in_ωB97M-V": {"set_by": "the products' parting", "ΔH_kJ_per_mol": 248, "log10_of_the_prefactor_of_exp(−ΔH/RT)_per_s": 17.6}}, "300 °C": {"log10_of_the_rate_per_s": {"ωB97M-V": -5.1, "PBE0-D3(BJ)": -3.4, "r²SCAN-D4": -5.2, "ωB97M(2)": -6.8, "CCSD(T)": -7.8}, "spread_across_methods_in_powers_of_ten": 4.4, "in_ωB97M-V": {"set_by": "the products' parting", "ΔH_kJ_per_mol": 248, "log10_of_the_prefactor_of_exp(−ΔH/RT)_per_s": 17.6}}, "400 °C": {"log10_of_the_rate_per_s": {"ωB97M-V": -1.7, "PBE0-D3(BJ)": -0.3, "r²SCAN-D4": -1.9, "ωB97M(2)": -3.2, "CCSD(T)": -4.1}, "spread_across_methods_in_powers_of_ten": 3.8, "in_ωB97M-V": {"set_by": "the products' parting", "ΔH_kJ_per_mol": 248, "log10_of_the_prefactor_of_exp(−ΔH/RT)_per_s": 17.5}}}, "species": [{"species": "Cu(dmp)", "name": "(3-dimethylaminopropyl)copper", "formula": "C5H12CuN", "spin": "singlet", "spins_tried": ["singlet", "triplet"], "starts_relaxed": {"by the learned potential": 30, "by DFT, until clearly higher": 2}, "in_PBE0-D3(BJ)": {"bonds_to_the_centre": [{"ligand": "dmp", "count": 1, "binds": "by 2 of its 2 possible donor atoms", "distances_Å": {"Cu–C": 1.921, "Cu–N": 2.207}, "sum_of_those_bonds'_orders": 0.9, "ligand's_intrinsic_charge_e": -0.41}], "angles_degrees": {"C–Cu–N": [96]}, "centre's_charge_e": {"intrinsic": 0.41, "Bader": 0.3}, "dipole_moment_D": 3.66, "highest_filled_level_eV": -4.68, "orbital_gap_eV": 3.73, "zero_point_energy_kJ_per_mol": 437.5, "entropy_at_298_K_J_per_mol_K": 389, "strongest_harmonic_infrared_bands_[cm⁻¹,km/mol]": [[2975, 55], [2981, 125], [2997, 115], [3059, 35], [3085, 51]], "atoms_Å": "Cu 0.000 0.000 0.000; C -0.900 -1.525 0.746; C -2.203 -0.861 1.194; C -2.693 0.237 0.245; N -1.744 1.350 0.065; C -1.683 2.185 1.254; C -2.108 2.150 -1.092; H -0.385 -2.008 1.576; H -1.084 -2.281 -0.023; H -3.032 -1.578 1.277; H -2.084 -0.440 2.197; H -2.851 -0.204 -0.743; H -3.661 0.639 0.584; H -2.665 2.619 1.494; H -1.345 1.598 2.107; H -0.974 2.998 1.097; H -2.101 1.527 -1.987; H -3.109 2.596 -0.987; H -1.387 2.958 -1.224"}}, {"species": "Cu", "name": "copper atom", "formula": "Cu", "spin": "doublet", "⟨S²⟩_in_ωB97M-V": 0.75, "in_PBE0-D3(BJ)": {"centre's_intrinsic_spin_population": 1.0, "dipole_moment_D": 0.0, "highest_filled_level_eV": -5.53, "orbital_gap_eV": 2.73, "zero_point_energy_kJ_per_mol": 0.0, "entropy_at_298_K_J_per_mol_K": 166, "atoms_Å": "Cu 0.000 0.000 0.000"}}, {"species": "dmp", "name": "3-dimethylaminopropyl radical", "formula": "C5H12N", "smiles": "[CH2]CCN(C)C", "spin": "doublet", "⟨S²⟩_in_ωB97M-V": 0.753}], "notes_on_the_results": {"doubts": ["ωB97M-V's reaction energy is 30 kJ/mol below CCSD(T)'s 284 (both electronic), so the main value is unsure.", "The DFT code warned of Cu in CCSD(T) (reference not lowest), so that method's value is less sure."]}, "run_times": ["search over shapes, conformers and spins, with the learned potential OrbMol-v2, 2 runs (18 to 19 atoms): 28 to 33 s each on 4 vCPUs (AMD EPYC, Intel Xeon).", "PBE0-D3(BJ) relaxations and vibrations, in the DFT code, 2 runs (18 to 19 atoms): 72 to 248 s each on 8 vCPUs (AMD EPYC).", "single points in four functionals, with PBE0's charges and bond orders, in the DFT code, 2 runs (18 to 19 atoms): 45 to 475 s each on 8 vCPUs (AMD EPYC).", "PBE0-D3(BJ) relaxations and vibrations, in the DFT code (1 atoms): 16 s on 4 vCPUs (AMD EPYC).", "single points in four functionals, with PBE0's charges and bond orders, in the DFT code (1 atoms): 23 s on 4 vCPUs (AMD EPYC).", "CCSD(T) in a triple-zeta basis, and MP2 in a quadruple-zeta one, in the DFT code, 2 runs (18 to 19 atoms): 506 to 558 s each on 16 vCPUs (AMD EPYC).", "CCSD(T) in a triple-zeta basis, and MP2 in a quadruple-zeta one, in the DFT code, 2 runs (1 atoms): 8 to 10 s each on 4 vCPUs (AMD EPYC).", "PBE0-D3(BJ) single points of the two unrelaxed fragments, in the DFT code (1 atoms): 10 s on 4 vCPUs (AMD EPYC)."]}